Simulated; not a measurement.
{"material": "amorphous SiO₂/largely crystalline HfO₂ with an oxide layer of B, at 3.6×10¹⁴ cations/cm²", "family": "thinner and thicker dipole layers between amorphous silica and largely crystalline hafnia", "design": {"dopant": "B", "codopant": null, "share": 50, "cations": 4}, "added_cations_1e14_per_cm2": {"B": 3.63}, "method": "Learned potentials made this structure. NEP89 quenched the two films, and PET-MAD relaxed them, and then, with every mass set to 25 u, melted the middle of the stack at 5000 K, held it at 3200 K for 4.5 ps, cooled it to 1400 K in 9 ps and then to 100 K, and relaxed it. r²SCAN at 500 eV (PAW, Γ point, dipole correction) then relaxed it for up to 12 steps, towards 0.12 eV/Å. Atoms tagged 0 stayed where the potentials put them, and those tagged 2 moved as one body. The undoped stacks' and crystalline oxides' values were calculated beforehand in the DFT code, with the same PAW files. A threshold shift is the vacuum step of a blank, which is the same stack with a layer of HfO₂, less this stack's. The blank's layer has as many cations as this one. What HSE06 adds to the blank is taken from a blank with eight. No cell was tested for whether bonds still join the silica to the hafnia.", "check_against_measurements": "At this dose the method failed its check. With La, Al and Y, mean shifts from the blank were 0.165 V off, where predicting no shift gives 0.166, though the three came out in the measured order. From the stack with no layer, which wasn't the check's zero, they were 0.05 V off. The measured values were interpolated or scaled from other doses, and the other elements and quantities are unchecked at this one. No measured shift was compared for B.", "limits": "There is no silicon channel, gate metal or fixed charge, and the layer was put at the interface by hand. The potentials have no explicit long-range electrostatics. PET-MAD's energies favour large dipoles more than r²SCAN's do, so it probably exaggerates differences between layers. The slab's free faces can set its gap. The melt's height is fixed by an assumed volume for each oxide, which the added thickness mostly repeats.", "note": "This is one small glass. Its step scatters from glass to glass by 0.6 to 1.2 V, depending on the layer, so only the mean of many is a prediction. A state's shares are as the DFT code divides it among the atoms, and another division would give other shares.", "zero_of_the_shifts": "The blank only adds HfO₂ to HfO₂, which should shift nothing, yet its vacuum step lies 0.21 ± 0.05 V from that of the stack with no layer, for an unknown cause. So the zero of these shifts is unsure by about that much, and those from the blank were mostly more negative than the measured ones. This layer's mean shift is negative from the blank and positive from the stack with no layer, so the calculation doesn't show which way it moves a threshold.", "threshold_shift_of_all_cells_V": {"mean": -0.098, "standard_error": 0.08, "cells": 127, "mean_from_the_stack_with_no_layer": 0.111}, "r2SCAN": {"vacuum_step_hafnia_less_silica_eV": 0.251, "slab_gap_eV": 4.269, "highest_filled_state_shares": {"Si": 0.0, "O": 0.94, "Hf": 0.06, "B": 0.0}, "lowest_empty_state_shares": {"Si": 0.0, "O": 0.43, "Hf": 0.57, "B": 0.0}, "threshold_shift_V": -0.749, "largest_force_left_eV_per_angstrom": 0.089, "dopants": {"B": {"effective_coordination_number": 3.19, "oxygen_bond_angstrom": 1.392, "share_of_its_oxygens_on_Si": 0.33, "share_of_its_oxygens_on_Hf": 0.67}}, "Si_O_Si_bridges": 43, "oxygens_on_one_Si": 10, "O_O_bonds": 0}, "structure_from_the_learned_potentials": {"cell_angstrom": [10.5, 10.5, 29.0], "elements": "Si O O Si Si Si Si O O Si Si O Si O O O O O O Si O O Si O O O O Si O Si O Si O O O O O O Si O O O Si O Si O Si Si O Si O Si Si O O Si O O O O O O O Si O Si O O O O O O O O O O Hf O O O O O O Hf Hf O Hf Hf Hf Hf O Hf O O Hf Hf Hf O O O O O O Hf Hf O O O O O O O Hf O O Hf O O O O O Hf O Hf O O O O O O O Hf O Hf O Hf Hf O O O Hf O Hf Hf O O B O O B B O B O", "tags": "1110011111001010100011011001101010001010101110000111001010011011011101011112112112111111121112112111212211211121221112212111221212211211211122111111111111", "positions_angstrom": [[9.628, 0.643, 13.391], [4.647, 4.839, 10.964], [4.071, 8.658, 12.391], [3.596, 3.694, 6.859], [5.059, 10.08, 8.679], [8.955, 3.255, 12.128], [4.969, 4.72, 12.585], [10.227, 9.892, 12.579], [3.386, 1.686, 13.645], [1.0, 6.95, 12.36], [6.963, 6.134, 8.446], [6.933, 4.547, 8.737], [10.191, 9.32, 11.069], [4.485, 0.013, 5.468], [6.528, 1.617, 18.751], [4.47, 0.942, 7.983], [9.121, 1.66, 12.251], [0.477, 1.61, 8.126], [4.698, 9.013, 7.531], [1.615, 8.083, 7.318], [3.856, 5.12, 13.661], [10.203, 5.758, 9.597], [4.222, 6.594, 6.812], [10.332, 3.823, 11.524], [7.855, 3.646, 11.01], [10.227, 4.294, 7.468], [6.672, 10.283, 8.845], [5.02, 9.609, 11.533], [5.359, 3.14, 12.8], [5.058, 1.201, 6.465], [8.489, 3.808, 13.547], [3.952, 9.093, 6.067], [10.38, 0.026, 10.014], [4.401, 7.62, 5.531], [2.312, 8.982, 6.108], [0.42, 6.954, 7.245], [10.236, 6.646, 13.353], [8.428, 6.353, 7.744], [4.374, 3.5, 9.985], [5.656, 6.439, 7.554], [0.738, 8.089, 11.224], [4.059, 3.789, 8.406], [3.341, 8.309, 13.774], [3.48, 2.545, 11.015], [7.186, 3.238, 9.623], [4.502, 2.638, 6.015], [7.608, 0.792, 7.946], [0.862, 3.185, 7.943], [8.03, 2.126, 8.818], [7.495, 7.926, 10.907], [1.299, 1.353, 16.536], [0.633, 4.739, 10.479], [9.959, 5.845, 7.984], [2.048, 3.235, 6.843], [8.819, 8.686, 10.492], [10.395, 0.1, 8.38], [6.812, 7.12, 9.709], [1.39, 3.783, 9.37], [3.802, 5.15, 6.21], [4.387, 9.635, 10.048], [2.098, 7.387, 13.437], [8.996, 0.065, 7.517], [9.936, 6.867, 15.801], [4.305, 1.994, 12.323], [0.916, 9.347, 8.118], [3.796, 0.548, 14.711], [5.736, 2.616, 9.932], [6.484, 8.973, 11.575], [6.688, 1.162, 6.63], [1.512, 5.676, 11.479], [2.917, 7.122, 7.726], [7.932, 6.867, 12.037], [4.062, 2.588, 19.256], [1.594, 3.426, 18.607], [9.613, 3.239, 18.584], [6.718, 0.243, 23.532], [9.36, 7.65, 17.714], [6.896, 2.565, 15.877], [8.648, 6.02, 21.891], [9.12, 7.475, 19.829], [2.875, 9.732, 14.439], [9.912, 3.979, 21.15], [3.636, 3.56, 16.287], [7.766, 2.95, 17.826], [3.897, 5.468, 15.661], [8.49, 0.974, 17.144], [3.05, 2.273, 17.545], [5.959, 6.154, 18.641], [0.167, 2.341, 20.083], [5.245, 5.82, 22.401], [2.534, 8.61, 16.976], [5.612, 2.32, 20.513], [6.414, 8.176, 19.625], [3.558, 9.411, 22.359], [6.505, 9.993, 18.796], [10.293, 5.933, 20.611], [7.584, 7.598, 21.185], [7.615, 6.811, 17.681], [10.304, 0.582, 18.772], [4.617, 9.799, 18.367], [6.63, 4.821, 23.375], [3.705, 0.699, 16.34], [0.35, 7.521, 21.655], [5.478, 9.862, 22.341], [2.55, 7.012, 18.301], [3.292, 7.824, 19.956], [7.392, 2.686, 21.442], [6.239, 5.998, 20.678], [5.817, 5.212, 16.0], [3.812, 5.398, 18.929], [1.97, 2.483, 21.276], [6.605, 4.236, 18.749], [2.722, 0.555, 21.104], [6.043, 7.89, 22.511], [8.75, 4.393, 16.536], [4.545, 9.02, 16.563], [0.118, 6.028, 18.502], [6.363, 0.275, 20.724], [4.604, 4.107, 21.378], [5.102, 0.634, 12.019], [3.491, 6.551, 22.903], [2.992, 4.148, 20.244], [2.051, 5.681, 16.72], [1.345, 10.061, 17.649], [8.526, 9.277, 21.803], [9.87, 0.811, 21.247], [0.61, 3.339, 15.551], [8.882, 2.407, 23.481], [8.354, 0.092, 14.205], [1.818, 5.646, 20.869], [4.438, 1.297, 21.928], [0.312, 4.475, 17.171], [0.208, 1.26, 14.417], [8.16, 0.936, 22.362], [9.987, 9.588, 16.873], [10.16, 9.292, 20.523], [8.284, 4.062, 22.576], [8.575, 9.555, 18.701], [2.324, 0.63, 19.113], [0.795, 8.476, 18.868], [2.441, 7.678, 21.659], [1.436, 9.61, 21.407], [7.395, 4.408, 15.119], [7.122, 0.569, 15.576], [6.588, 9.508, 16.728], [8.125, 6.364, 14.343], [7.463, 6.27, 13.114], [5.336, 0.021, 14.679], [4.52, 7.128, 17.38], [0.674, 1.998, 15.472], [9.543, 6.68, 14.532], [4.249, 7.596, 14.896], [9.291, 0.004, 17.84], [6.336, 5.487, 13.15]]}, "structure_after_r2SCAN": {"cell_angstrom": [10.5, 10.5, 29.0], "elements": "Si O O Si Si Si Si O O Si Si O Si O O O O O O Si O O Si O O O O Si O Si O Si O O O O O O Si O O O Si O Si O Si Si O Si O Si Si O O Si O O O O O O O Si O Si O O O O O O O O O O Hf O O O O O O Hf Hf O Hf Hf Hf Hf O Hf O O Hf Hf Hf O O O O O O Hf Hf O O O O O O O Hf O O Hf O O O O O Hf O Hf O O O O O O O Hf O Hf O Hf Hf O O O Hf O Hf Hf O O B O O B B O B O", "tags": "1110011111001010100011011001101010001010101110000111001010011011011101011112112112111111121112112111212211211121221112212111221212211211211122111111111111", "positions_angstrom": [[9.464, 0.552, 13.316], [4.619, 4.81, 10.948], [4.148, 8.516, 12.338], [3.596, 3.694, 6.859], [5.059, 10.08, 8.679], [8.896, 3.181, 12.097], [4.892, 4.677, 12.573], [10.09, 9.795, 12.536], [3.238, 1.654, 13.618], [0.944, 6.892, 12.338], [6.963, 6.134, 8.446], [6.933, 4.547, 8.737], [10.162, 9.25, 11.026], [4.485, 0.013, 5.468], [6.358, 1.481, 18.69], [4.47, 0.942, 7.983], [8.977, 1.574, 12.166], [0.477, 1.61, 8.126], [4.698, 9.013, 7.531], [1.615, 8.083, 7.318], [3.76, 5.074, 13.618], [10.169, 5.722, 9.6], [4.222, 6.594, 6.812], [10.288, 3.71, 11.476], [7.804, 3.657, 11.006], [10.227, 4.294, 7.468], [6.672, 10.283, 8.845], [4.997, 9.584, 11.506], [5.262, 3.092, 12.803], [5.058, 1.201, 6.465], [8.452, 3.725, 13.524], [3.952, 9.093, 6.067], [10.356, -0.008, 10.009], [4.401, 7.62, 5.531], [2.312, 8.982, 6.108], [0.42, 6.954, 7.245], [10.167, 6.597, 13.313], [8.428, 6.353, 7.744], [4.353, 3.474, 9.979], [5.656, 6.439, 7.554], [0.738, 8.048, 11.202], [4.059, 3.789, 8.406], [3.325, 8.22, 13.688], [3.426, 2.532, 10.983], [7.16, 3.23, 9.615], [4.502, 2.638, 6.015], [7.608, 0.792, 7.946], [0.862, 3.185, 7.943], [8.03, 2.126, 8.818], [7.463, 7.943, 10.88], [1.121, 1.214, 16.442], [0.581, 4.682, 10.48], [9.959, 5.845, 7.984], [2.048, 3.235, 6.843], [8.839, 8.567, 10.396], [10.395, 0.1, 8.38], [6.771, 7.106, 9.71], [1.39, 3.783, 9.37], [3.802, 5.15, 6.21], [4.359, 9.612, 10.023], [2.073, 7.305, 13.379], [8.996, 0.065, 7.517], [9.87, 6.716, 15.769], [4.187, 1.964, 12.321], [0.916, 9.347, 8.118], [3.658, 0.471, 14.641], [5.715, 2.589, 9.912], [6.521, 9.094, 11.476], [6.688, 1.162, 6.63], [1.452, 5.604, 11.485], [2.917, 7.122, 7.726], [7.801, 6.931, 12.077], [3.871, 2.422, 19.17], [1.403, 3.278, 18.522], [9.418, 3.108, 18.516], [6.516, 0.071, 23.449], [9.18, 7.52, 17.654], [6.748, 2.448, 15.795], [8.445, 5.848, 21.809], [8.926, 7.302, 19.747], [2.785, 9.65, 14.271], [9.71, 3.807, 21.068], [3.522, 3.429, 16.224], [7.578, 2.819, 17.758], [3.755, 5.344, 15.637], [8.296, 0.834, 17.086], [2.864, 2.154, 17.46], [5.767, 6.024, 18.559], [-0.029, 2.177, 20.01], [5.043, 5.648, 22.318], [2.341, 8.477, 16.892], [5.403, 2.161, 20.448], [6.239, 8.017, 19.525], [3.356, 9.239, 22.277], [6.331, 9.853, 18.722], [10.092, 5.762, 20.539], [7.382, 7.426, 21.103], [7.444, 6.676, 17.59], [10.12, 0.459, 18.671], [4.434, 9.655, 18.328], [6.428, 4.649, 23.292], [3.512, 0.555, 16.267], [0.148, 7.348, 21.573], [5.276, 9.69, 22.258], [2.306, 6.86, 18.214], [3.08, 7.642, 19.869], [7.189, 2.514, 21.359], [6.034, 5.835, 20.586], [5.682, 5.097, 15.938], [3.613, 5.239, 18.844], [1.767, 2.311, 21.194], [6.425, 4.113, 18.652], [2.52, 0.382, 21.021], [5.841, 7.718, 22.429], [8.594, 4.264, 16.46], [4.359, 8.882, 16.532], [-0.007, 5.904, 18.429], [6.161, 0.103, 20.641], [4.401, 3.934, 21.295], [4.966, 0.6, 12.011], [3.289, 6.379, 22.821], [2.793, 3.994, 20.156], [1.894, 5.53, 16.638], [1.15, 9.929, 17.559], [8.324, 9.105, 21.72], [9.668, 0.639, 21.164], [0.518, 3.24, 15.489], [8.68, 2.235, 23.398], [8.189, -0.002, 14.119], [1.616, 5.474, 20.786], [4.236, 1.125, 21.845], [0.117, 4.348, 17.1], [0.033, 1.198, 14.327], [7.958, 0.763, 22.279], [9.786, 9.457, 16.791], [9.96, 9.122, 20.46], [8.082, 3.89, 22.494], [8.406, 9.416, 18.644], [2.128, 0.471, 19.029], [0.589, 8.347, 18.776], [2.239, 7.506, 21.576], [1.234, 9.438, 21.325], [7.252, 4.286, 15.046], [6.972, 0.453, 15.509], [6.391, 9.399, 16.651], [8.058, 6.274, 14.323], [7.373, 6.242, 13.114], [5.204, 0.004, 14.587], [4.308, 6.97, 17.296], [0.525, 1.898, 15.392], [9.471, 6.577, 14.497], [4.198, 7.529, 14.842], [9.109, -0.132, 17.767], [6.277, 5.414, 13.12]]}, "run_times": ["melt and quench of 2 cells with the learned potential PET-MAD, 64 runs (154 atoms): 2,157 to 5,452 s each on 4 vCPUs (AMD EPYC, Intel Xeon).", "r²SCAN relaxation, 128 runs (154 atoms): 102 to 802 s each on 16 vCPUs (AMD EPYC, Intel Xeon).", "HSE06 single point, 4 runs (154 atoms): 323 to 417 s each on 16 vCPUs (AMD EPYC)."]}